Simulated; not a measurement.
{"material": "amorphous Hf₄₀La₃₆Zr₂₄ oxynitride with 25% N", "nominal_atomic_percent": {"Hf": 15.28, "La": 13.75, "N": 15.45, "O": 46.35, "Zr": 9.17}, "how_its_cells_were_made": "The learned potential PET-MAD-S 1.6 cooled 6 melts of about 100 atoms (starting temperature 4400 to 4500 K) at 98 to 290 K/ps, with its pressure corrected to DFT's, to 45% of their starting temperature, and then to 300 K in a few ps. VASP, in r²SCAN+rVV10 without spin, then relaxed each glass's atoms and volume at 0 K. Springs kept the hot anions from pairing. So fast a quench leaves more disorder than a real glass has, and the composition may really crystallise or unmix.", "cell": "Number 5 of 6. One cell's values scatter about the glass's.", "atoms_in_the_cell": {"Hf": 15, "La": 15, "N": 15, "O": 48, "Zr": 9}, "structure": {"method": "A learned potential's quench, last relaxed in r²SCAN+rVV10 by our DFT code.", "cubic_cell_side_angstrom": 11.447, "positions_angstrom": {"Hf": [[8.86, 3.14, 7.21], [2.41, 5.39, 2.61], [7.58, 10.79, 5.34], [9.54, 10.62, 8.55], [2.71, 0.48, 5.55], [6.63, 0.79, 7.93], [7.77, 2.34, 4.31], [4.13, 8.98, 5.39], [4.5, 3.06, 8.14], [8.93, 10.69, 2.64], [8.97, 4.22, 0.84], [4.3, 3.42, 5.08], [6.61, 8.62, 7.57], [0.54, 4.04, 0.14], [0.92, 6.9, 5.17]], "La": [[6.63, 9.71, 10.95], [10.86, 5.59, 8.52], [4.98, 0.57, 2.81], [3.47, 6.06, 7.18], [0.82, 1.84, 2.85], [1.27, 8.86, 8.11], [6.67, 5.36, 9.58], [3.13, 1.94, 0.11], [0.75, 9.56, 2.97], [10.93, 7.58, 0.2], [6.9, 5.87, 5.37], [10.1, 4.68, 3.82], [6.88, 1.78, 11.26], [10.31, 0.51, 11.32], [2.94, 6.5, 10.65]], "N": [[10.89, 3.34, 7.6], [10.96, 2.39, 4.81], [6.33, 2.52, 8.96], [4.08, 4.88, 3.81], [7.96, 1.29, 6.39], [7.29, 0.43, 3.59], [8.44, 3.98, 5.47], [4.26, 5.76, 1.28], [9.84, 8.94, 1.99], [8.24, 9.82, 7.16], [1.36, 1.38, 6.93], [2.43, 7.88, 5.93], [4.68, 1.25, 7.03], [0.76, 1.98, 11.07], [1.06, 11.39, 4.52]], "O": [[3.05, 10.31, 6.9], [7.92, 9.09, 4.13], [5.85, 10.0, 6.07], [2.55, 0.07, 1.59], [4.54, 8.25, 3.6], [3.24, 7.69, 8.78], [2.97, 3.62, 6.66], [10.27, 5.08, 10.91], [6.97, 8.33, 1.38], [11.16, 8.42, 4.62], [7.0, 4.44, 0.3], [5.26, 7.5, 6.43], [2.45, 10.64, 9.85], [4.37, 8.55, 0.34], [10.92, 7.43, 6.94], [5.9, 2.84, 3.99], [10.77, 3.57, 1.74], [3.85, 10.71, 4.33], [5.41, 4.34, 6.63], [9.62, 10.77, 4.76], [9.39, 6.05, 1.79], [3.11, 1.91, 9.21], [8.06, 11.24, 0.87], [1.46, 8.94, 0.71], [10.65, 0.84, 8.94], [8.24, 3.42, 2.66], [1.08, 5.45, 6.68], [0.69, 7.23, 9.69], [1.27, 5.87, 0.81], [10.09, 9.56, 10.07], [10.64, 0.2, 2.21], [8.45, 4.7, 8.37], [2.11, 3.56, 1.55], [1.66, 7.15, 3.24], [1.24, 4.24, 9.65], [7.89, 0.12, 9.5], [5.12, 2.58, 1.36], [5.53, 10.51, 8.75], [1.08, 4.75, 4.17], [10.91, 10.2, 7.1], [7.93, 7.3, 6.82], [6.62, 6.12, 2.88], [9.1, 6.74, 4.51], [9.01, 2.46, 11.29], [4.36, 4.86, 9.25], [6.67, 7.82, 9.43], [4.91, 11.36, 0.24], [3.14, 1.97, 4.21]], "Zr": [[8.46, 7.61, 2.71], [5.21, 7.5, 1.96], [3.75, 11.39, 8.41], [11.08, 0.49, 5.77], [9.56, 8.47, 5.9], [5.55, 4.43, 2.19], [0.89, 3.42, 6.08], [0.78, 2.18, 8.92], [3.01, 10.07, 0.23]]}}, "density": {"method": "The volume that VASP's r²SCAN+rVV10 gave after the learned potential's quench.", "known_error": "It was 4% from the measured density (root mean square) in 45 oxide glasses and dense films.", "g_per_cm3": 7.26}, "thermal_conductivity": {"method": "Calculated by the harmonic theory of Allen and Feldman, in r²SCAN+rVV10 without spin, by our plane-wave PAW DFT code. That relaxed the cell's atoms again at its volume, to 0.003 eV/Å, and found its force constants by perturbation theory, at 500 eV and Γ. They were interpolated to 4×4×4 wavevectors, with the long-ranged forces of the Born charges. A mode's diffusivity sums its couplings to the others by the heat flux, and we gave that sum's delta function a Gaussian's standard deviation of 0.94 meV, which is four spacings of the lower half of the modes. The modes have Bose–Einstein statistics, and the structure is frozen at every temperature. Anharmonicity, the long free paths of sound waves, any electrons' heat and a film's interfaces are left out.", "known_error": "It usually reads low, and it failed its check on films. For about 55 bulk oxide glasses at room temperature, it gave a median 0.8 of the measured value, and 0.65 to 1.1 for eight in ten. About a quarter of those were measured as diffusivities, which we multiplied by our own heat capacities. For 19 oxide and nitride films the median was 0.8 too, but that range was 0.5 to 1.6, and it predicted the changes between one laboratory's films no better than assuming none. In–Zn and In–Ga–Zn oxides read 0.45 to 0.75, and no oxide of Hf or Zr could be checked. Other temperatures are nearly unchecked, and the cold values can be much lower still, as Si₃N₄'s was at 100 K.", "at_300_k_w_per_m_k": 0.74, "along_x_y_and_z_at_300_k_w_per_m_k": [0.709, 0.738, 0.771], "by_temperature_w_per_m_k": {"100 K": 0.406, "150 K": 0.539, "200 K": 0.632, "250 K": 0.696, "300 K": 0.74, "400 K": 0.792, "500 K": 0.821, "600 K": 0.837}}, "dielectric_response": {"method": "Perturbation theory in r²SCAN+rVV10 by our DFT code, on a shifted 2×2×2 mesh, with the ions' part from the harmonic modes at Γ. One soft mode can dominate that part in a cell.", "known_error": "These weren't themselves checked against measurements. In 356 oxide cells both constants were a median 2% above those of a method in VASP, whose static constant erred by about 25% against measured oxides. That one was 1.6 to 1.8 times too high for five of nine films with much La or Zr, and only 0.4 to 0.6 of the four highest measured constants, those of Nb₂O₅, SrTa₂O₆, LaLuO₃ and a bismuth borate.", "electronic_dielectric_constant": 5.0, "static_dielectric_constant": 23.8, "mean_born_charges_e": {"Hf": 4.62, "La": 4.27, "N": -3.22, "O": -2.66, "Zr": 4.75}}, "notes_on_the_results": {"remarks": ["1 of the 6 melts showed Bragg peaks at first, and ended amorphous only when cooled again, faster."]}, "run_times": ["r²SCAN+rVV10 relaxation, perturbation theory with a field and Allen–Feldman sums in our DFT code (102 atoms): 870 s on 16 vCPUs (AMD EPYC)."]}